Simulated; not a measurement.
{"formula": "La3Fe4Ga4", "space_group": "I-43m", "property": "Bader charges", "method": {"name": "r²SCAN, with Bader's analysis of the density", "program": "our DFT code", "known_error": "In our tests on over 100 crystals, our DFT code's and VASP's mean charges of an element differed by 0.01 e in the median, and by about 0.3 e at most, in perchlorates, where our DFT code's match a calculation with all the electrons."}, "notes": ["A Bader charge is not an oxidation state: in a salt it's usually smaller, and in an alloy it also counts how the atoms share the space.", "Our own script averages the atoms' charges, and gives any maximum of the density on a bond between two like atoms of a non-metal or metalloid to those atoms.", "Electrons between the atoms, as in an electride, count as an atom's unless the density has a maximum there.", "The remaining notes are on the crystal's structure and ground state.", "r²SCAN puts the magnetic metals Cr, Fe and Co too low in energy beside many of their compounds, so one that has been made can seem unstable, most of all where that element is among its competing phases.", "A non-collinear magnetic order, of which none was calculated, may be lower.", "r²SCAN can give a metal moments that are too large, or that the real one lacks, and can choose the wrong order."], "caution": "The crystal's structure or ground state is in some doubt; see the notes after the results.", "values": {"mean_charges_e": {"La": 1.33, "Fe": -0.16, "Ga": -0.84}, "mean_basin_volumes_Å3": {"La": 24.1, "Fe": 15.1, "Ga": 23.4}}, "structure": {"cell": {"a": 7.679}, "sites": [["La", "6b", 0, 0.5, 0.5], ["Fe", "8c", 0.1145, 0.1145, 0.1145], ["Ga", "8c", 0.3003, 0.3003, 0.3003]], "relaxed_in": "r²SCAN", "starting_structure": "a calculated one from the Alexandria database"}, "ground_state": {"method": "r²SCAN", "program": "our DFT code", "energy_above_hull_meV_per_atom": 159, "magnetic_order": "antiferromagnetic"}, "notes_on_the_results": {"notes": ["The remaining notes are on the crystal's structure and ground state.", "In its magnetic order, a distortion strains the crystal by up to 0.8% and shifts atoms by up to 0.09 Å, which is averaged out in the structure that is given."]}, "run_times": {"this_property": ["Our DFT code, r²SCAN single point with Bader charges (22 atoms, 240 k-points, spin-polarised): 3.3 min on 16 vCPUs (AMD EPYC)."]}}